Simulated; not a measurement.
{"formula": "AcPdI", "space_group": "R-3m", "property": "band gap", "method": {"name": "HSE06, without phonons or spin–orbit coupling, but for the values that name the coupling", "program": "dft", "known_error": "In our tests on nine compounds of Pd, Pt or Ir without moments, none an oxide, fluoride or chloride, HSE06 missed the measured gap by 0.3 eV on average, either way."}, "notes": ["HSE06's band edges were sought on its k-mesh, at points where the ground state's bands lie at or near their edges, and where its own levels pointed to a narrower gap. So a place that symmetry doesn't fix is usually taken from those bands, and is only rough.", "The change that spin–orbit coupling makes to the gap is from HSE06 made self-consistent with it.", "Coordinates of k are in the reciprocal axes of the conventional cell."], "values": {"band_gap_eV": 0.57, "gap_type": "indirect", "valence_top_at": "near k = (0.04, 0.27, 1.11)", "conduction_bottom_at": "zone-boundary point k = (0.5, 0, 0.5)", "least_direct_gap_eV": 0.62, "least_direct_gap_at": "near k = (0, 0.32, 0.44)", "band_gap_with_spin_orbit_eV": 0.57, "least_direct_gap_with_spin_orbit_eV": 0.64}, "structure": {"cell": {"a": 4.539, "c": 35.253}, "sites": [["Pd", "6c", 0, 0, 0.1582], ["Ac", "6c", 0, 0, 0.4441], ["I", "6c", 0, 0, 0.2857]], "relaxed_in": "r²SCAN+rVV10", "starting_structure": "a calculated one from the Alexandria database"}, "ground_state": {"method": "r²SCAN+rVV10", "program": "dft", "energy_above_hull_meV_per_atom": 22, "band_gap_eV": 0.45, "band_gap_with_spin_orbit_eV": 0.45, "magnetic_order": "none"}, "run_times": {"this_property": ["HSE06 single point with band energies (6 atoms, 100 k-points, bands at 4 k-points): 30 s on 32 vCPUs (Intel Xeon).", "HSE06 single point with band energies (6 atoms, 25 k-points, bands at 3 k-points): 22 s on 16 vCPUs (Intel Xeon).", "HSE06 single point (6 atoms, 100 k-points): 42 s on 16 vCPUs (Intel Xeon).", "HSE06+SOC single point with band energies (6 atoms, 25 k-points, bands at 3 k-points): 7.3 min on 32 vCPUs (Intel Xeon).", "Together these used 4.4 vCPU-hours."]}}